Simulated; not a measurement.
{"formula": "LiVS2", "space_group": "P-3m1", "property": "Bader charges", "method": {"name": "r²SCAN, with Bader's analysis of the density", "program": "our DFT code", "known_error": "In our tests on over 100 crystals, our DFT code's and VASP's mean charges of an element differed by 0.01 e in the median, and by about 0.3 e at most, in perchlorates, where our DFT code's match a calculation with all the electrons."}, "notes": ["A Bader charge is not an oxidation state: in a salt it's usually smaller, and in an alloy it also counts how the atoms share the space.", "Our own script averages the atoms' charges, and gives any maximum of the density on a bond between two like atoms of a non-metal or metalloid to those atoms.", "Electrons between the atoms, as in an electride, count as an atom's unless the density has a maximum there.", "The remaining notes are on the crystal's structure and ground state.", "r²SCAN can give a metal moments that are too large, or that the real one lacks, and can choose the wrong order."], "caution": "The crystal's structure or ground state is in some doubt; see the notes after the results.", "structure": {"cell": {"a": 3.454, "c": 6.105}, "sites": [["Li", "1a", 0, 0, 0], ["V", "1b", 0, 0, 0.5], ["S", "2d", "1/3", "2/3", 0.2693]], "relaxed_in": "r²SCAN", "starting_structure": "a measured one from the Crystallography Open Database"}, "values": {"mean_charges_e": {"Li": 0.9, "V": 1.54, "S": -1.22}, "mean_basin_volumes_Å3": {"Li": 3.5, "V": 9.5, "S": 25.0}}, "ground_state": {"method": "r²SCAN", "program": "our DFT code", "energy_above_hull_meV_per_atom": 0, "magnetic_order": "antiferromagnetic", "kind_of_order_is_decided_in_this_method": false}, "notes_on_the_results": {"notes": ["The remaining notes are on the crystal's structure and ground state.", "The magnetic order is undecided, since the states that were compared may fill their orbitals differently.", "In its magnetic order, a distortion strains the crystal by up to 1.0%, which is averaged out in the structure that is given.", "The ground state's bands, in r²SCAN, touch or overlap only slightly, and that functional can close a real gap."]}, "run_times": {"this_property": ["Our DFT code, r²SCAN single point with Bader charges (8 atoms, 2,304 k-points, spin-polarised): 87 s on 16 vCPUs (AMD EPYC)."]}}